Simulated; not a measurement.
{"formula": "AgPSe3", "space_group": "C2/m", "property": "lattice thermal conductivity", "of": {"temperature_K": 600}, "method": {"name": "the phonons' Boltzmann equation by relaxation times, with three-phonon and isotope scattering, and wave-like tunnelling between branches, on forces from r²SCAN+rVV10", "program": "The DFT code and phono3py 4.13, with our own scripts for the force constants", "known_error": "In our tests near 300 K, some in PBEsol, crystals that were too anharmonic for this method or had imaginary modes came out at 0.3 to 4 times the measured value."}, "notes": ["The crystal is taken as perfectly ordered, and any mixing of its elements on one kind of site, as in a solid solution, would usually lower the conductivity, and greatly if their masses differ widely.", "An element's sites are numbered in the order in which the structure lists them.", "Wavevectors q are in the reciprocal axes of the conventional cell.", "The remaining notes are on the crystal's structure and ground state.", "r²SCAN+rVV10 puts Cu's and Ag's filled d levels too high, so such a compound's gap is typically 0.6 to 1.1 eV too narrow, and can close."], "caution": "Some of these results are doubtful; see the notes after them.", "values": {"conductivity_W_per_m_K": null}, "structure": {"cell": {"a": 12.088, "b": 7.108, "c": 6.92, "beta": 127.87}, "sites": [["Ag", "4g", 0, 0.2142, 0], ["P", "4i", 0.1586, 0, 0.7263], ["Se", "4h", 0, 0.2378, 0.5], ["Se", "4i", 0.2187, 0, 0.0979], ["Se", "4i", 0.3235, 0, 0.6895]], "relaxed_in": "r²SCAN+rVV10", "starting_structure": "a calculated one, made by putting other elements into a structure from the Materials Project or the Crystallography Open Database and relaxing it with the learned potential PET-OMat"}, "ground_state": {"method": "r²SCAN+rVV10", "program": "dft", "energy_above_hull_meV_per_atom": 15, "magnetic_order": "none"}, "notes_on_the_results": {"notes": ["The conductivity isn't settled, since the fitted force constants give imaginary phonons, among them a long sound wave of 4i cm⁻¹ at q = (0, 1/7, 0) (in the Brillouin zone of C2/m), moving the atoms mostly along a, with 63% of its kinetic energy on Se (22% on Se3 and 21% on Se1) and 30% on Ag, which may be the fit's error or a real instability.", "With the imaginary modes simply left out, phono3py gives 0.40 W/(m K) at 600 K, as a mean over directions, with principal values from 0.29 to 0.57. That is by relaxation times and tunnelling, and without four-phonon scattering. It may be far off, and counts as no value. In our test in DFT, five real crystals with modes of up to 110i cm⁻¹ came out at 0.3 to 1.9 times their measured conductivities.", "A separate calculation of its harmonic spectrum, by frozen waves, found no imaginary mode at its own wavevectors."]}, "run_times": {"this_property": ["Drawing of randomly displaced supercells: 1 s on 4 vCPUs (AMD EPYC).", "r²SCAN+rVV10 single point, 146 runs: from 6 s (30 atoms, 9 k-points) to 25 s (50 atoms, 9 k-points) on 16 vCPUs (AMD EPYC), summing to 37 min.", "r²SCAN DFPT permittivity and Born charges with their ground state (10 atoms, 105 k-points, further k-points of its own for the field's response): 60 s on 16 vCPUs (AMD EPYC).", "phono3py, harmonic phonons, after a fit of force constants to given forces (10 atoms, 810 q-points): 59 s on 16 vCPUs (AMD EPYC).", "phono3py, phonon Boltzmann transport by relaxation times with three-phonon scattering, after a fit of force constants to given forces (10 atoms, 810 q-points): 2.8 min on 16 vCPUs (AMD EPYC).", "Together these used 11 vCPU-hours."]}}